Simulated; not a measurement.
{"formula": "Sc3Ru3Ge2Si", "space_group": "P-62m", "property": "Mössbauer parameters", "of": {"nucleus": "99Ru"}, "method": {"name": "r²SCAN", "program": "dft", "known_error": "In our tests its isomer shifts missed 11 measured ones by 0.06 mm/s on average, of a range of 1.9."}, "notes": ["The parameters are for atoms at rest. Velocities are for the γ ray of 89.4 keV. The coupling is eQVzz, for the excited level's tabulated quadrupole moment Q of +231 mb (Stone, IAEA, INDC(NDS)-0833, 2021).", "The isomer shift is against Ru metal, from the density at the nucleus by a straight line that is fitted to the measured shifts of 11 sites. Four of those are complex ions, which we calculated in salts of our own choice. We haven't compared this nucleus's calculated couplings with measured ones."], "structure": {"cell": {"a": 6.964, "c": 3.374}, "sites": [["Sc", "3f", 0.3972, 0, 0], ["Ru", "3g", 0.7533, 0, 0.5], ["Ge", "2d", "1/3", "2/3", 0.5], ["Si", "1a", 0, 0, 0]], "relaxed_in": "r²SCAN", "starting_structure": "a calculated one from the Open Quantum Materials Database"}, "values": {"sites": {"Ru": {"isomer_shift_mm_per_s": -0.34, "quadrupole_coupling_mm_per_s": 0.53, "Vzz_1e21_V_per_m2": 6.85, "asymmetry": 0.28, "Vzz_axis": "along c"}}}, "ground_state": {"method": "r²SCAN", "program": "dft", "energy_above_hull_meV_per_atom": 0, "magnetic_order": "none"}, "notes_on_the_results": {"notes": ["By Löwdin's projections, Ru's d orbitals hold 7.47 electrons, and dxy + dx²−y² − (dxz + dyz)/2 − dz² is 0.00, with z along the axis of Vzz. These counts move charge from anions to cations, so they compare only between sites with like neighbours, and to about 0.03 electron. A positive imbalance makes Vzz more positive, but uneven p orbitals, which aren't counted, often outweigh it."]}, "run_times": {"this_property": ["r²SCAN single point with electric field gradients (9 atoms, 3,456 k-points): 23 s on 16 vCPUs (AMD EPYC).", "r²SCAN single point with electric field gradients (9 atoms, 1,539 k-points): 29 s on 4 vCPUs (AMD EPYC).", "r²SCAN single point (9 atoms, 735 k-points): 18 s on 4 vCPUs (AMD EPYC).", "Together these used 9.3 vCPU-minutes."]}}